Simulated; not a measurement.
{"formula": "Li2NpPuS4", "space_group": "P2/m", "property": "orbital make-up of the electronic states", "method": {"name": "r²SCAN, with Löwdin's projections of the states", "program": "our DFT code", "known_error": "In our tests on 61 crystals, our DFT code and VASP agreed within 0.05 eV on a centre and 1 point on a share nine times in ten, but another choice of orbitals often changes a share by 10 to 60% of itself, and typically moves a centre by 0.1 eV, or by 0.3 for an early metal's d and 0.7 for a metal's p."}, "notes": ["Our DFT code projects the states on free atoms' orbitals, made orthogonal by Löwdin's method, and our own script averages over energy, so counts and shares are approximate.", "A shell's centre is the mean energy of the middle 80% of its filled states, over all its element's atoms, and its marks are the means around their 10% and 90% points. Its count includes its share of the bonds, so a formally empty shell has one too.", "In reality the 5f states of Np and Pu are much changed by spin–orbit coupling and by correlation, which are left out, so their figures are only a rough guide.", "The shares of the highest filled and the lowest empty state are means over any states that are degenerate with them. Those within 0.3 eV can differ, since a flatter band nearby can outweigh that state.", "The rest of the states lies in shells that aren't named, such as most elements' outer s, or in no orbital, as between the atoms. Most metals' empty p shells aren't projected on, so their neighbours' counts and shares take in part of that weight.", "The d shells of Np and Pu are wide enough to take in part of the neighbours' states, so their weight in the filled states can be too high.", "The remaining notes are on the crystal's structure and ground state.", "A partly filled 5f shell has several states in r²SCAN, and a calculation can end in one that is up to 0.1 eV per atom above the lowest, with another gap and another ranking of the magnetic orders.", "The ground state's moments on neptunium and plutonium are the spins alone, without the orbital moments that spin–orbit coupling brings. The real moments on neptunium and plutonium, and their order, may be quite different, or they may vanish.", "r²SCAN puts the filled 5f levels of neptunium and plutonium too high and the empty ones too low, so the real gap may be much wider than r²SCAN's.", "The ground state's two gaps alone don't show whether spin–orbit coupling has inverted the bands.", "With spin–orbit coupling a gap in r²SCAN is usually too narrow, unless the bands are inverted, so it needn't be nearer the real one than the gap without.", "r²SCAN can choose the wrong magnetic order, or give one to a crystal that really has none."], "caution": "The crystal's structure or ground state is in some doubt; see the notes after the results.", "structure": {"cell": {"a": 6.587, "b": 4.038, "c": 6.946, "beta": 110.6}, "sites": [["Li", "1a", 0, 0, 0], ["Li", "1f", 0, 0.5, 0.5], ["Np", "1e", 0.5, 0.5, 0], ["Pu", "1g", 0.5, 0, 0.5], ["S", "2m", 0.2465, 0, 0.7484], ["S", "2n", 0.2472, 0.5, 0.2492]], "relaxed_in": "r²SCAN", "starting_structure": "a calculated one from the Alexandria database"}, "values": {"filled_shells": {"Np 6d": {"electrons_per_atom": 2.0, "centre_eV": null, "lower_mark_eV": null, "upper_mark_eV": -2.5}, "Np 5f": {"electrons_per_atom": 4.2, "centre_eV": -0.85, "lower_mark_eV": -2.5, "upper_mark_eV": -0.4}, "Pu 6d": {"electrons_per_atom": 2.1, "centre_eV": null, "lower_mark_eV": null, "upper_mark_eV": -2.5}, "Pu 5f": {"electrons_per_atom": 5.3, "centre_eV": -1.14, "lower_mark_eV": -2.7, "upper_mark_eV": -0.6}, "S 3p": {"electrons_per_atom": 4.7, "centre_eV": -3.53, "lower_mark_eV": -4.7, "upper_mark_eV": -2.5}}, "shares_within_0.3_eV_of_the_valence_band_top_percent": {"Np 5f": 68, "S 3p": 16, "Pu 5f": 10, "Np 6d": 2, "Pu 6d": 1, "the rest": 2}, "shares_within_0.3_eV_of_the_conduction_band_bottom_percent": {"Pu 5f": 84, "Np 6d": 5, "S 3p": 4, "Np 5f": 2, "Pu 6d": 2, "the rest": 2}, "shares_of_the_highest_filled_state_percent": {"Np 5f": 73, "S 3p": 22, "Pu 5f": 4, "the rest": 1}, "shares_of_the_lowest_empty_state_percent": {"Pu 5f": 95, "Np 6d": 3, "S 3p": 1, "the rest": 1}, "other_spins_edge_below_the_valence_band_top_eV": 2.22, "other_spins_edge_above_the_conduction_band_bottom_eV": 0.83, "top_and_bottom_have_opposite_spins": false}, "ground_state": {"method": "r²SCAN", "program": "our DFT code", "energy_above_hull_meV_per_atom": 17, "magnetic_order": "ferromagnetic", "kind_of_order_is_decided_in_this_method": false}, "notes_on_the_results": {"notes": ["Part of Np 6d lies far down, among the s bands, which pull its lower mark down to −13.2 eV, and can pull its centre too, which comes out at −5.12 eV, so neither is given as a value.", "Part of Pu 6d lies far down, among the s bands, which pull its lower mark down to −13.3 eV, and can pull its centre too, which comes out at −5.53 eV, so neither is given as a value.", "Energies are from the valence-band top, and states are counted down to −12 eV, or −17 for Np 6d, Pu 6d and S 3p. A shell may have gaps between its marks, so its centre is a mean and needn't be a level. Weight in a distant band can pull a mark far out, and the centre too.", "The remaining notes are on the crystal's structure and ground state.", "The magnetic order is undecided, since the states that were compared may fill their orbitals differently.", "The gap depends on the magnetic order: on the k-points of the final runs in r²SCAN, an order with opposed spins at +12.8 meV per Np or Pu atom has a gap about 0.5 eV wider than the given order's.", "An earlier run with moments ended about 29 meV per atom below the ground state that is given, in a state of the electrons that the final runs didn't find again. So the crystal's energy is probably too high by about that, and the differences between its magnetic orders are in doubt."]}, "run_times": {"this_property": ["Our DFT code, r²SCAN single point with density of states (8 atoms, 175 k-points, 1,134-point k-mesh for the density of states, spin-polarised): 2.1 min on 16 vCPUs (Intel Xeon)."]}}